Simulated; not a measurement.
{"formula": "SrPd5Ga2", "space_group": "Immm", "property": "vacancy", "of": {"defect": "Ga vacancy", "charge": 0}, "method": {"name": "r²SCAN supercell, relaxed in a fixed cell", "program": "dft", "known_error": "In 25 pure metals the vacancy's energy was 0.3 eV from the measured one on average and up to 1.1 eV off; no alloy or metallic compound was checked, and of magnetic compounds only two oxides, whose O vacancies were 0.3 and 0.9 eV too high."}, "notes": ["It is in a supercell of 64 atoms that repeats every 10.7 Å.", "In the compound the chemical potential of Ga is at most its element's, and wherever it is lower, the vacancy costs less by as much."], "values": {"formation_energy_with_its_atom_put_in_its_element_eV": 2.23, "the_same_with_no_atom_moved_eV": 2.49, "element_as": "α-Ga (space group Cmce)", "change_of_net_moment_muB": 0.0}, "structure": {"cell": {"a": 3.986, "b": 7.079, "c": 10.135}, "sites": [["Sr", "2a", 0, 0, 0], ["Pd", "2d", 0.5, 0, 0.5], ["Pd", "8l", 0, 0.1943, 0.3535], ["Ga", "4j", 0.5, 0, 0.2617]], "relaxed_in": "r²SCAN", "starting_structure": "a calculated one from the Alexandria database"}, "ground_state": {"method": "r²SCAN", "program": "dft", "energy_above_hull_meV_per_atom": 23, "magnetic_order": "none"}, "notes_on_the_results": {"notes": ["Relaxing moves the nearest atoms: 7 Pd by 0.01 to 0.21 Å inwards.", "A learned potential (PET-OMat) gave DFT its first guess, and found no other low minimum by pushing the atoms around this vacancy."]}, "run_times": {"this_property": ["The learned potential PET-OMat, relaxations of a supercell with a vacancy (63 atoms, 1 defect position): 37 s on 16 vCPUs (AMD EPYC).", "r²SCAN relaxation in a fixed cell, 2 runs (16 k-points): 51 s (64 atoms, 6 steps) and 54 s (63 atoms, 4 steps) on 16 vCPUs (AMD EPYC).", "r²SCAN single point, 5 runs: from 35 s (8 atoms, 1,024 k-points) to 3.0 min (63 atoms, 128 k-points) on 16 vCPUs (AMD EPYC), summing to 6.8 min.", "r²SCAN single point (8 atoms, 128 k-points): 13 s on 4 vCPUs (AMD EPYC).", "Together these used 2.5 vCPU-hours.", "Its runs, timed or not, include those on the perfect crystal, but not any shared ones behind its element's energy."]}}